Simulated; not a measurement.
{"material": "amorphous SiO₂/largely crystalline HfO₂ with an oxide layer of 75% P and 25% In", "family": "dipole layers between amorphous silica and largely crystalline hafnia", "design": {"dopant": "P", "codopant": "In", "share": 25}, "added_cations_1e14_per_cm2": {"In": 1.81, "P": 5.44}, "method": "Learned potentials made this structure. NEP89 quenched the two films, and PET-MAD relaxed them, and then, with every mass set to 25 u, melted the middle of the stack at 5000 K, held it at 3200 K for 4.5 ps, cooled it to 1400 K in 9 ps and then to 100 K, and relaxed it. r²SCAN at 500 eV (PAW, Γ point, dipole correction) then relaxed it for up to 12 steps, towards 0.12 eV/Å. Atoms tagged 0 stayed where the potentials put them, and those tagged 2 moved as one body. The undoped stacks' and crystalline oxides' values were calculated beforehand in the DFT code, with the same PAW files. A threshold shift is the vacuum step of a blank, which is the same stack with a layer of HfO₂, less this stack's. In trials with P alone, no chain of bonds joined the silica to the hafnia in 3 of 16 cells. The shift of such a cell is that of two separate faces with the oxide between them, and not of a bonded gate stack.", "check_against_measurements": "This method missed its check: for six elements, differences between mean shifts were 0.32 V off, where 0.25 was allowed and predicting no change gives 0.44. That supports a large change's direction, and not its size. The other quantities are unchecked. No measured shift was compared for In. No measured shift was compared for P.", "limits": "There is no silicon channel, gate metal or fixed charge, and the layer was put at the interface by hand. The potentials have no explicit long-range electrostatics. PET-MAD's energies favour large dipoles more than r²SCAN's do, so it probably exaggerates differences between layers. The slab's free faces can set its gap. The melt's height is fixed by an assumed volume for each oxide, which the added thickness mostly repeats.", "note": "This is one small glass. Its step scatters from glass to glass by 0.6 to 1.2 V, depending on the layer, so only the mean of many is a prediction. A state's shares are as the DFT code divides it among the atoms, and another division would give other shares.", "zero_of_the_shifts": "The blank only adds HfO₂ to HfO₂, which should shift nothing, yet its vacuum step lies 0.26 ± 0.05 V from that of the stack with no layer, for an unknown cause. So the zero of these shifts is unsure by about that much, and those from the blank were mostly more negative than the measured ones.", "threshold_shift_of_all_cells_V": {"mean": -0.354, "standard_error": 0.098, "cells": 124, "mean_from_the_stack_with_no_layer": -0.081}, "r2SCAN": {"vacuum_step_hafnia_less_silica_eV": -0.55, "slab_gap_eV": 3.846, "highest_filled_state_shares": {"Si": 0.0, "O": 0.95, "Hf": 0.04, "In": 0.0, "P": 0.0}, "lowest_empty_state_shares": {"Si": 0.03, "O": 0.52, "Hf": 0.05, "In": 0.36, "P": 0.04}, "threshold_shift_V": -1.315, "largest_force_left_eV_per_angstrom": 0.083, "dopants": {"In": {"effective_coordination_number": 4.77, "oxygen_bond_angstrom": 2.151, "share_of_its_oxygens_on_Si": 0.33, "share_of_its_oxygens_on_Hf": 0.44}, "P": {"effective_coordination_number": 3.92, "oxygen_bond_angstrom": 1.539, "share_of_its_oxygens_on_Si": 0.26, "share_of_its_oxygens_on_Hf": 0.52}}, "Si_O_Si_bridges": 42, "oxygens_on_one_Si": 12, "O_O_bonds": 0}, "structure_from_the_learned_potentials": {"cell_angstrom": [10.5, 10.5, 30.0], "elements": "Si O O O O Si O Si O O O O O O O O Si O O O O Si Si O Si Si Si Si O O O O O O O O O Si O O O Si Si O O O Si O Si Si Si Si O O Si O O O O O O O Si Si O O Si Si O Si O O O O O O O Hf O O O O O O Hf Hf Hf Hf Hf Hf Hf O O Hf Hf Hf Hf Hf Hf Hf Hf Hf Hf O O O O O Hf O O O Hf O O Hf O O O O O O O O O O O O O Hf O O Hf O O O O O Hf O O O O O O In O P O O O O O O P O O O P P O P O In O P O O O O", "tags": "00000110011001011111111110001000100000011011111001110100100101001111111022111212111212111222212111111221221221112122111222122212221122221112211211111111111111111111111111", "positions_angstrom": [[9.438, 1.567, 7.321], [3.667, 6.087, 7.48], [10.252, 8.343, 5.7], [7.912, 2.169, 7.474], [0.241, 3.894, 8.602], [0.142, 7.828, 12.176], [6.252, 10.379, 12.654], [0.986, 3.529, 7.228], [6.335, 0.138, 7.235], [5.789, 6.699, 11.929], [4.347, 0.774, 10.883], [3.45, 8.221, 9.003], [4.907, 9.695, 5.343], [1.41, 2.369, 10.434], [9.073, 8.654, 8.2], [9.855, 4.147, 13.783], [9.143, 5.138, 12.652], [5.816, 2.806, 11.457], [9.387, 4.623, 11.072], [3.945, 9.172, 12.398], [1.724, 7.817, 12.568], [6.224, 7.446, 10.586], [6.076, 2.961, 13.021], [10.019, 6.478, 12.72], [10.323, 4.974, 9.742], [6.342, 1.71, 7.59], [2.511, 9.424, 8.413], [1.383, 8.343, 5.904], [9.962, 9.079, 12.934], [2.467, 2.821, 7.351], [5.47, 8.047, 7.284], [5.261, 2.635, 6.774], [5.16, 6.541, 14.459], [9.355, 0.16, 6.54], [1.267, 4.969, 6.554], [10.402, 2.577, 6.465], [9.43, 6.233, 8.94], [3.481, 10.419, 5.755], [10.253, 1.352, 8.715], [1.804, 10.358, 9.514], [5.5, 6.595, 9.404], [2.72, 5.62, 6.234], [2.612, 8.98, 13.251], [5.377, 4.34, 13.441], [5.801, 1.954, 9.091], [5.716, 8.994, 10.527], [0.355, 4.545, 15.176], [7.583, 8.795, 5.955], [6.082, 9.27, 6.42], [4.842, 2.233, 10.336], [5.032, 9.982, 11.578], [9.173, 7.711, 9.514], [2.229, 6.995, 5.47], [10.45, 0.456, 11.254], [9.071, 9.065, 6.611], [2.196, 9.582, 5.185], [9.789, 5.361, 16.079], [1.453, 8.596, 7.51], [3.56, 4.339, 5.567], [7.816, 7.606, 10.386], [3.37, 10.364, 7.395], [10.394, 8.013, 10.56], [4.518, 7.212, 8.292], [3.714, 2.834, 6.254], [7.649, 2.858, 13.241], [7.655, 5.555, 13.169], [0.163, 0.041, 12.819], [6.029, 5.863, 13.304], [9.751, 4.227, 18.594], [0.716, 0.983, 9.952], [3.606, 3.315, 10.059], [3.457, 1.497, 5.324], [0.248, 9.897, 22.789], [3.752, 2.123, 22.997], [2.882, 2.173, 18.543], [2.65, 3.193, 20.909], [3.691, 3.18, 16.162], [7.251, 0.651, 24.377], [7.354, 6.664, 17.973], [7.247, 9.897, 22.79], [3.239, 6.218, 17.2], [5.649, 6.031, 20.16], [4.212, 4.506, 18.804], [5.499, 7.058, 24.808], [5.166, 3.279, 17.597], [3.75, 0.649, 24.376], [8.315, 4.739, 17.345], [7.456, 10.285, 20.837], [2.011, 6.934, 18.547], [1.999, 8.488, 23.273], [9.0, 3.241, 23.293], [8.998, 4.615, 24.762], [2.001, 1.801, 24.813], [7.155, 4.532, 20.617], [5.5, 8.488, 23.273], [8.864, 2.33, 14.71], [10.275, 4.991, 20.278], [5.198, 6.479, 18.127], [8.735, 7.73, 19.044], [3.91, 4.992, 20.692], [3.75, 9.336, 20.589], [7.249, 5.908, 24.387], [3.749, 5.908, 24.387], [5.585, 8.937, 21.214], [8.999, 7.057, 24.808], [5.498, 9.862, 24.74], [1.882, 8.8, 21.182], [1.997, 4.615, 24.762], [5.5, 3.24, 23.294], [1.902, 5.542, 20.136], [5.307, 9.862, 14.866], [9.084, 0.811, 21.026], [0.249, 5.907, 24.386], [10.063, 1.07, 13.825], [3.747, 4.648, 22.808], [0.25, 0.651, 24.376], [1.739, 5.229, 14.861], [0.427, 2.968, 15.696], [5.659, 5.022, 16.725], [0.248, 4.649, 22.806], [5.499, 4.616, 24.761], [7.25, 4.65, 22.807], [3.694, 7.565, 19.441], [0.25, 2.126, 22.997], [9.002, 9.86, 24.741], [1.998, 7.057, 24.806], [6.101, 1.133, 20.043], [3.75, 7.371, 22.991], [0.248, 7.371, 22.989], [9.0, 8.487, 23.273], [8.954, 3.66, 21.187], [8.741, 8.69, 20.842], [2.001, 3.24, 23.293], [9.0, 1.8, 24.815], [7.249, 7.371, 22.99], [7.251, 2.126, 22.998], [0.724, 2.008, 19.923], [5.83, 1.278, 17.542], [0.41, 0.115, 20.834], [5.502, 1.8, 24.815], [2.0, 9.862, 24.741], [9.458, 8.829, 17.345], [8.536, 6.063, 20.358], [3.745, 9.896, 22.788], [5.365, 1.755, 13.953], [2.06, 1.825, 16.5], [1.444, 4.891, 10.416], [5.833, 0.334, 18.734], [4.465, 10.163, 18.876], [1.75, 10.347, 13.199], [1.487, 8.549, 17.38], [2.543, 3.631, 12.344], [0.275, 9.793, 19.093], [5.416, 3.646, 21.232], [4.063, 9.363, 15.814], [3.121, 8.627, 14.778], [0.524, 0.329, 16.802], [6.996, 9.771, 18.79], [6.156, 0.413, 14.125], [2.256, 2.073, 19.93], [6.935, 3.849, 18.741], [0.307, 9.525, 17.556], [4.69, 8.415, 16.782], [3.742, 5.221, 15.341], [10.486, 6.82, 19.007], [2.257, 3.594, 10.913], [3.38, 0.128, 16.245], [7.481, 0.63, 14.768], [2.574, 0.694, 20.61], [7.917, 3.179, 16.221]]}, "structure_after_r2SCAN": {"cell_angstrom": [10.5, 10.5, 30.0], "elements": "Si O O O O Si O Si O O O O O O O O Si O O O O Si Si O Si Si Si Si O O O O O O O O O Si O O O Si Si O O O Si O Si Si Si Si O O Si O O O O O O O Si Si O O Si Si O Si O O O O O O O Hf O O O O O O Hf Hf Hf Hf Hf Hf Hf O O Hf Hf Hf Hf Hf Hf Hf Hf Hf Hf O O O O O Hf O O O Hf O O Hf O O O O O O O O O O O O O Hf O O Hf O O O O O Hf O O O O O O In O P O O O O O O P O O O P P O P O In O P O O O O", "tags": "00000110011001011111111110001000100000011011111001110100100101001111111022111212111212111222212111111221221221112122111222122212221122221112211211111111111111111111111111", "positions_angstrom": [[9.438, 1.567, 7.321], [3.667, 6.087, 7.48], [10.252, 8.343, 5.7], [7.912, 2.169, 7.474], [0.241, 3.894, 8.602], [0.185, 7.99, 12.139], [6.335, 10.545, 12.584], [0.986, 3.529, 7.228], [6.335, 0.138, 7.235], [5.769, 6.934, 11.899], [4.4, 0.95, 10.907], [3.45, 8.221, 9.003], [4.907, 9.695, 5.343], [1.48, 2.406, 10.364], [9.073, 8.654, 8.2], [9.854, 4.367, 13.718], [9.128, 5.321, 12.587], [5.862, 3.065, 11.37], [9.382, 4.705, 11.052], [4.004, 9.329, 12.326], [1.776, 8.004, 12.499], [6.236, 7.592, 10.534], [6.151, 3.214, 12.936], [10.062, 6.625, 12.631], [10.33, 4.995, 9.73], [6.342, 1.71, 7.59], [2.511, 9.424, 8.413], [1.383, 8.343, 5.904], [10.018, 9.234, 12.926], [2.467, 2.821, 7.351], [5.47, 8.047, 7.284], [5.261, 2.635, 6.774], [5.168, 6.821, 14.384], [9.355, 0.16, 6.54], [1.267, 4.969, 6.554], [10.402, 2.577, 6.465], [9.43, 6.233, 8.94], [3.481, 10.419, 5.755], [10.253, 1.352, 8.715], [1.82, 10.376, 9.509], [5.523, 6.655, 9.406], [2.72, 5.62, 6.234], [2.656, 9.187, 13.162], [5.436, 4.578, 13.377], [5.828, 2.0, 9.085], [5.769, 9.158, 10.433], [0.306, 4.91, 15.072], [7.583, 8.795, 5.955], [6.082, 9.27, 6.42], [4.885, 2.387, 10.315], [5.108, 10.135, 11.524], [9.197, 7.726, 9.509], [2.229, 6.995, 5.47], [10.432, 0.57, 11.22], [9.071, 9.065, 6.611], [2.196, 9.582, 5.185], [9.717, 5.783, 15.883], [1.453, 8.596, 7.51], [3.56, 4.339, 5.567], [7.834, 7.667, 10.363], [3.37, 10.364, 7.395], [10.414, 8.117, 10.516], [4.518, 7.212, 8.292], [3.714, 2.834, 6.254], [7.722, 3.111, 13.157], [7.673, 5.83, 13.105], [0.182, 0.218, 12.793], [6.043, 6.105, 13.261], [9.633, 4.826, 18.433], [0.746, 1.025, 9.934], [3.63, 3.435, 10.001], [3.457, 1.497, 5.324], [0.136, 10.544, 22.617], [3.64, 2.77, 22.825], [2.788, 2.71, 18.393], [2.582, 3.778, 20.728], [3.696, 3.608, 16.034], [7.139, 1.298, 24.206], [7.295, 7.17, 17.781], [7.135, 10.544, 22.619], [3.159, 6.684, 17.031], [5.582, 6.616, 19.958], [4.147, 5.029, 18.662], [5.387, 7.705, 24.637], [5.13, 3.753, 17.531], [3.638, 1.296, 24.204], [8.206, 5.202, 17.14], [7.339, 10.874, 20.655], [1.929, 7.439, 18.367], [1.887, 9.135, 23.101], [8.888, 3.888, 23.121], [8.886, 5.262, 24.59], [1.889, 2.448, 24.641], [7.068, 5.132, 20.458], [5.388, 9.135, 23.101], [8.929, 2.597, 14.684], [10.175, 5.585, 20.11], [5.148, 6.988, 17.941], [8.633, 8.278, 18.866], [3.813, 5.598, 20.517], [3.62, 9.901, 20.414], [7.137, 6.555, 24.216], [3.637, 6.555, 24.215], [5.462, 9.546, 21.04], [8.887, 7.704, 24.636], [5.386, 10.509, 24.568], [1.753, 9.397, 21.008], [1.885, 5.262, 24.59], [5.388, 3.887, 23.122], [1.796, 6.079, 19.951], [5.343, 10.14, 14.782], [8.943, 1.432, 20.824], [0.137, 6.554, 24.214], [10.099, 1.311, 13.744], [3.635, 5.295, 22.636], [0.138, 1.298, 24.204], [1.684, 5.587, 14.708], [0.4, 3.359, 15.654], [5.663, 5.452, 16.616], [0.136, 5.296, 22.635], [5.387, 5.263, 24.59], [7.138, 5.297, 22.635], [3.572, 8.069, 19.313], [0.138, 2.773, 22.826], [8.89, 10.507, 24.569], [1.886, 7.704, 24.635], [5.982, 1.685, 19.792], [3.638, 8.018, 22.82], [0.136, 8.018, 22.818], [8.888, 9.134, 23.102], [8.853, 4.272, 21.024], [8.682, 9.332, 20.636], [1.889, 3.887, 23.121], [8.888, 2.447, 24.643], [7.137, 8.018, 22.818], [7.139, 2.773, 22.827], [0.621, 2.625, 19.782], [5.744, 1.734, 17.306], [0.259, 0.71, 20.643], [5.39, 2.447, 24.644], [1.888, 10.51, 24.57], [9.398, 9.37, 17.177], [8.44, 6.677, 20.216], [3.633, 10.543, 22.616], [5.43, 1.98, 13.812], [2.09, 2.244, 16.346], [1.447, 4.931, 10.381], [5.718, 0.823, 18.521], [4.333, 10.692, 18.683], [1.789, 10.547, 13.091], [1.426, 9.069, 17.23], [2.57, 3.677, 12.299], [0.236, 10.463, 18.858], [5.32, 4.261, 21.069], [4.065, 9.72, 15.7], [3.157, 8.896, 14.706], [0.485, 0.801, 16.513], [6.866, 10.258, 18.61], [6.223, 0.653, 14.028], [2.152, 2.65, 19.781], [6.884, 4.342, 18.612], [0.251, 10.057, 17.362], [4.683, 8.823, 16.729], [3.666, 5.609, 15.244], [10.404, 7.406, 18.858], [2.282, 3.647, 10.87], [3.375, 0.499, 16.043], [7.532, 0.88, 14.694], [2.454, 1.274, 20.459], [7.92, 3.561, 16.081]]}, "run_times": ["melt and quench of 2 cells with the learned potential PET-MAD, 64 runs (170 atoms): 2,141 to 4,055 s each on 4 vCPUs (AMD EPYC, Intel Xeon).", "r²SCAN relaxation, 128 runs (170 atoms): 120 to 1,456 s each on 16 vCPUs (AMD EPYC, Intel Xeon).", "HSE06 single point, 4 runs (170 atoms): 403 to 1,291 s each on 16 vCPUs (AMD EPYC, Intel Xeon)."]}